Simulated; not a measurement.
{"property": "core-level binding energies and their shifts (XPS)", "molecule": "SbBr3", "molecule_name": "antimony tribromide", "structure_from": "One conformer of a single free molecule, which r²SCAN+rVV10 in our DFT code relaxed from the learned potential OrbMol's. Some such vapours are largely dimers, and some of these compounds may never have been made.", "series": ["Core levels of compounds of Sb, as free molecules, changing the ligands", "Core levels of the compounds MBr3, as free molecules, changing the central atom M"], "definition": "A binding energy is the energy that takes one electron out of that atom's core shell, with the other electrons relaxed and the nuclei held, as in the main line of an X-ray photoelectron spectrum (XPS). It counts from the vacuum level. A shift is this line less the other, so that a positive one is a higher binding energy. Its initial-state part is the change in the depth of the shell's Kohn–Sham level without a hole, and its final-state part is the rest, which is negative where the hole is better screened. Satellites, multiplets and vibrations are left out.", "method": "Plane-wave PAW DFT in VASP 6.6.1, in r²SCAN, HSE06, RPBE and PBEsol, all on that one structure, with a cutoff of 450 eV, real-space projectors, Gaussian smearing of 0.05 eV and a cube 14 Å wide, with the Coulomb kernel cut off. The PAW files are Sb_d_GW and Br_GW. Each energy is the difference of two self-consistent total energies, with and without the hole (ΔSCF). The hole is spherical and has no spin, and the rest of the core is frozen. The runs have no spin. The electron leaves the molecule. With a hole the bands' fillings are held, with few or no empty bands, so VASP's warnings of too few bands and of their order are expected. The energy is minimised until a step gains under 3 meV, or for at most 40 steps (twice, if those still gain over 30), in PBEsol from the ground state's orbitals, and then in each other functional from the last one's. That aims at the state which grows out of the ground state, though where the hole pulls an empty level down, electrons can drift into it. Charges are Bader's, from critic2, and count the hole's own. They're only a rough guide to a shift, since a hole makes its atom's basin swell, and the border between two atoms of one element moves easily.", "scale": "The calculation gives only differences, so each functional is made to match one measured line of each element, which no shift depends on: Sb 3d5/2 at 528.2 eV from the Fermi level in antimony (as given by the X-Ray Data Booklet), with HSE06 made to match r²SCAN on SbH3 gas instead; Br 3d5/2 at 77.36 eV in HBr gas (as given by Beach, 1985). ", "known_errors": "Our lab check was on free molecules. r²SCAN missed 90 measured shifts between two gases or two atoms of one by 0.14 eV on average, or 7% of their mean size (HSE06 by 0.16 eV, RPBE by 0.21 eV and PBEsol by 0.17 eV), and by 0.8 at most, and had the right sign in 86 of the 86 of 0.2 eV or more. That met our own marks. It didn't cover all of this molecule's elements. The scale of Sb is set in a metallic crystal, and carries over to other materials less well. On such scales r²SCAN's binding energies of gases were off from measurements by -0.1 to +0.1 eV for Sn, -1.2 to -0.3 eV for Ti, -1.1 to -0.3 eV for Cr, +0.3 to +0.4 eV for Fe and +0.2 to +0.9 eV for Co (at most 0.3%), and no other element was tested. A distance between such a line and another element's has that error too, and shifts between like compounds should be surer. On the molecules by which we chose the PAW files, r²SCAN's shifts differed on average from those of all-electron PySCF, whose whole core relaxes, by 0.01 eV for Sb (0%; 3 molecules; 0.03 eV in the final-state part alone) and 0.08 eV for Br (3%; 4 molecules; 0.01 eV in the final-state part alone). A line also depends on its structure: bonds 0.02 Å shorter moved one molecule's Hf 4f by 0.22 eV.", "second_code": "PySCF repeated the shifts on the same structures, also with a spherical hole that has no spin, but always in the line's own shell, and with the whole core relaxed. Its r²SCAN has all electrons, scalar relativity (X2C), and Dyall's triple-zeta basis, with its core functions on the hole's atom. That missed 84 of our check's measured shifts by 0.14 eV on average, or 7%, where VASP's r²SCAN missed them by 0.13.", "lines": [{"line": "Sb 3d5/2", "atom": "Sb1", "which_is": "Sb bonded to 3 Br", "atoms_like_it_with_itself": 1, "bond_lengths_ang": {"Br": [2.5, 2.5, 2.5]}, "binding_energy_eV": {"r²SCAN": 537.24, "HSE06": 537.33, "RPBE": 537.03, "PBEsol": 537.15}, "shifts": [{"from": "free SbH3's Sb bonded to 3 H", "eV": {"r²SCAN": 1.71, "HSE06": 1.8, "RPBE": 1.52, "PBEsol": 1.6}, "initial-state_part_in_r²SCAN_eV": 2.39, "final-state_part_in_r²SCAN_eV": -0.68}], "that_shift_in_PySCF": {"eV": {"r²SCAN": 1.7}}, "in_r²SCAN": {"bader_charge_without_and_with_the_hole_e": [1.33, 1.4]}}, {"line": "Br 3d5/2", "atom": "Br2", "which_is": "Br bonded to Sb", "atoms_like_it_with_itself": 3, "bond_lengths_ang": {"Sb": [2.5]}, "binding_energy_eV": {"r²SCAN": 75.84, "HSE06": 75.84, "RPBE": 75.77, "PBEsol": 75.86}, "shifts": [{"from": "free HBr's Br bonded to H", "eV": {"r²SCAN": -1.52, "HSE06": -1.52, "RPBE": -1.59, "PBEsol": -1.5}, "initial-state_part_in_r²SCAN_eV": -0.06, "final-state_part_in_r²SCAN_eV": -1.46}], "that_shift_in_PySCF": {"eV": {"r²SCAN": -1.47}}, "in_r²SCAN": {"bader_charge_without_and_with_the_hole_e": [-0.45, 0.17]}}], "agreement_of_the_functionals": {"shifts_whose_sign_they_agree_on": 2, "shifts_whose_sign_they_disagree_on": 0, "their_mean_span": "0.18 eV, or 11% of the shifts' mean size"}, "structure": {"about": "In Å. The atoms with lines are numbered.", "atoms": ["Sb1 0.00 0.00 0.00", "Br2 2.15 1.20 0.44", "Br -0.78 1.34 -1.96", "Br 0.93 -1.97 -1.23"]}, "run_times": ["a molecule's ground state and core hole in PySCF, in r²SCAN, 2 runs (4 atoms): 53 to 86 s each on 16 vCPUs (AMD EPYC)."]}